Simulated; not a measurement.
{"formula": "YAgSnS3", "space_group": "Pnma", "property": "spin–orbit splittings at the band edges", "method": {"name": "r²SCAN with spin–orbit coupling", "program": "dft", "known_error": "In our tests on 11 semiconductors with no atom heavier than tellurium, r²SCAN's split-off energies were typically 5% under the measured ones (in Carrier and Wei, arXiv:cond-mat/0403409), while its gaps are usually too narrow, and its spin splittings have had only one test against measurement (Sakano et al., arXiv:1205.3005)."}, "notes": ["The bands, and so the gap, were made self-consistent with spin–orbit coupling, with no atom moved.", "The crystal has an inversion, which with time reversal keeps every level twofold, so no band's spins are split.", "The remaining notes are on the crystal's structure and ground state.", "r²SCAN puts Cu's and Ag's filled d levels too high, so such a compound's gap is typically 0.6 to 1.1 eV too narrow, and can close."], "structure": {"cell": {"a": 8.506, "b": 3.996, "c": 16.629}, "sites": [["Ag", "4c", 0.0953, 0.25, 0.1092], ["Y", "4c", 0.1823, 0.25, 0.4403], ["Sn", "4c", 0.1693, 0.25, 0.7411], ["S", "4c", 0.0986, 0.25, 0.8945], ["S", "4c", 0.1302, 0.25, 0.2772], ["S", "4c", 0.3621, 0.25, 0.0498]], "relaxed_in": "r²SCAN", "starting_structure": "a calculated one from the Open Quantum Materials Database"}, "values": {"r²SCAN_gap_without_the_coupling_eV": 1.62, "r²SCAN_gap_with_the_coupling_eV": 1.57, "valence_top_at": "Γ", "conduction_bottom_at": "Γ", "valence_spin_splitting_meV": 0, "valence_spin_splitting_coefficient_α_eV_Å": 0, "conduction_spin_splitting_meV": 0, "conduction_spin_splitting_coefficient_α_eV_Å": 0}, "ground_state": {"method": "r²SCAN", "program": "dft", "energy_above_hull_meV_per_atom": 59, "magnetic_order": "none"}, "notes_on_the_results": {"notes": ["Without the coupling, neither edge is a threefold level that lies clear of the other bands, so no split-off energy is given."]}, "run_times": {"this_property": ["r²SCAN+SOC single point with band energies (24 atoms, 16 k-points, with a search for the band edges over many further k-points): 31 s on 16 vCPUs (Intel Xeon)."]}}